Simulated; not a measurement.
{"formula": "LiInPaBr6", "space_group": "P-31c", "property": "refractive index and optical absorption", "method": {"name": "r²SCAN+rVV10 by independent particles, moved to HSE06's gap, without excitons, local fields, phonons or spin–orbit coupling", "program": "dft", "known_error": "We have no test on magnets, and in our tests on 54 other crystals with direct gaps over 1.2 eV, it missed the refractive index measured below the gap by 3% on average."}, "notes": ["Spin–orbit coupling, which is left out, splits a partly filled f shell, and may change the gap and this spectrum markedly.", "The onsets share the error of HSE06's gap. We have no test on such magnets, and in our tests on four magnetic dioxides of actinides HSE06 missed the measured gap by 0.3 eV on average.", "Coordinates of k are in the reciprocal axes of the conventional cell.", "The remaining notes are on the crystal's structure and ground state.", "Few compounds of Pa have been made, so a missing competing phase is likelier than usual.", "A partly filled 5f shell has several states in r²SCAN, and a calculation can end in one that is up to 0.1 eV per atom above the lowest, with another gap and another ranking of the magnetic orders.", "r²SCAN puts the filled 5f levels of protactinium too high and the empty ones too low, so the real gap may be much wider than r²SCAN's, as it was by 1.5 to 2 eV in our tests of three dioxides.", "With spin–orbit coupling a gap in r²SCAN+rVV10 is usually too narrow, so it needn't be nearer the real one than the gap without.", "r²SCAN+rVV10 can choose the wrong magnetic order, or give one to a crystal that really has none."], "caution": "Some of these results are doubtful; see the notes after them.", "values": {"refractive_index_at_long_wavelengths": 1.87, "electronic_permittivity": 3.5, "refractive_index_at_589_nm": 1.92, "refractive_index_at_589_nm_by_polarisation": {"across c": 1.91, "along c": 1.92}, "birefringence_at_long_wavelengths": 0.006, "birefringence_at_589_nm": 0.009, "abbe_number": 26, "onset_of_direct_absorption_at_1_per_μm_eV": 4.24, "onset_above_band_gap_eV": 1.17, "onset_of_direct_absorption_at_10_per_μm_eV": 4.46, "direct_absorption_at_589_nm_per_μm": 0, "efficiency_of_an_ideal_solar_cell_0.5_μm_thick_by_direct_absorption_percent": 0.5}, "structure": {"cell": {"a": 7.13, "c": 13.867}, "sites": [["Li", "2c", "1/3", "2/3", 0.25], ["In", "2b", 0, 0, 0], ["Pa", "2d", "2/3", "1/3", 0.25], ["Br", "12i", 0.0064, 0.3705, 0.134]], "relaxed_in": "r²SCAN+rVV10", "starting_structure": "a calculated one from the Alexandria database"}, "ground_state": {"method": "r²SCAN+rVV10", "program": "dft", "energy_above_hull_meV_per_atom": 24, "magnetic_order": "ferromagnetic", "kind_of_order_is_decided_in_this_method": false}, "notes_on_the_results": {"notes": ["Every transition is moved up by 1.96 eV, which makes the least direct gap 3.19 eV, as in HSE06. The band gap in HSE06 is 3.07 eV, and without phonons nothing is absorbed between the two.", "The transition across r²SCAN+rVV10's least direct gap, at a point near k = (0.33, 0.28, 0.33), is forbidden or nearly so: its Kane energy 2|p|²/m is under 0.01 eV. The first transition at that point whose mean Kane energy is 1 eV or more lies 2.27 eV higher.", "Direct absorption that is under 1 per μm, but can still matter in a thick piece, begins at the least direct gap of 3.19 eV.", "The polarisations' onsets lie close together: their spread, from where one reaches 1 per μm to where all do, is 0.06 eV.", "Up to 10 eV, the mean ε₂, smoothed by 0.1 eV, has peaks of 1.3 at 4.9 eV, 3.3 at 5.9 eV, 4.9 at 7.6 eV and 4.5 at 8.5 eV.", "Sunlight (AM1.5G) offers 1.5 mA/cm² above the band gap of 3.07 eV, of which a film 500 nm thick on a mirror, with no reflection at its front, absorbs 0.2 by direct transitions. With only the radiative loss of a perfect absorber with that gap, a film's efficiency would be 0.5%. That is as uncertain as the absorption near the edge.", "The shift exceeds the gap that it corrects, so the strength of the absorption near the edge is uncertain. Where that absorption is strong, the index is uncertain too, even at long wavelengths. In a magnet one shift for all transitions is crude, and those within an ion's own shell, which colour many such crystals, are missing. With Pa, spin–orbit coupling could lower the edge by anything from almost nothing to about 1.2 eV, and no value from this spectrum is corrected for that. If p, d or f levels of Pa form a band edge, spin–orbit coupling mixes them, which can brighten a weak or forbidden transition, though not one that parity forbids. r²SCAN+rVV10 misplaces the f levels of Pa, so the transitions from or to them are unreliable.", "The remaining notes are on the crystal's structure and ground state.", "The ground state's moments on protactinium are the spins alone, without the orbital moments that spin–orbit coupling brings. The real moments on protactinium, and their order, may be quite different, or they may vanish.", "The magnetic order is undecided, since the lowest states are too close to rank with confidence. The spins lie 7.1 Å or more apart and hardly couple, so they would be paramagnetic at all but the lowest temperatures."]}, "run_times": {"this_property": ["HSE06 single point with band energies (18 atoms, 18 k-points, bands at 4 k-points, spin-polarised): 6.2 min on 16 vCPUs (Intel Xeon).", "HSE06 single point with band energies (18 atoms, 18 k-points, bands at 4 k-points, spin-polarised): 3.4 min on 32 vCPUs (Intel Xeon).", "PBEsol+U single point, 2 runs (18 atoms, 2×2×2 k-mesh, spin-polarised): 11 to 15 s each on 4 vCPUs (Intel Xeon).", "PBEsol+U search for the lowest filling of the orbitals (18 atoms, 2×2×2 k-mesh, spin-polarised, light settings): 11 s on 4 vCPUs (Intel Xeon).", "r²SCAN+rVV10 single point with independent-particle optics, 2 runs (18 atoms, 75 k-points, spin-polarised): 86 s (1 k-point for the optics, 54 empty bands) and 7.7 min (129 empty bands, k·p interpolation between the k-points) on 16 vCPUs (Intel Xeon).", "Together these used 5.9 vCPU-hours."]}}